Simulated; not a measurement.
{"formula": "Cr2CoRh", "space_group": "Pmmm", "property": "relaxed structure and formation energy", "method": {"name": "r²SCAN", "program": "dft", "known_error": "On magnetic metals in our tests, it missed measured formation enthalpies by 0.08 eV per atom and volumes by 2% on average. Its competing phases and elements may have used any of our builds. Put on one zero, their energies agreed within 0.13 meV per atom in nine of ten, but about one magnetic run in fifty ended in another state."}, "notes": ["A learned potential took the relaxation's first steps, and DFT finished it. No distortion of lower symmetry was looked for, except any that an order of spins or orbitals brings, so the crystal may be unstable against one.", "The hull is built from a list of measured and predicted phases of these elements, in the same method. Most of those were relaxed by a learned potential and then loosely by DFT, which in a few left the potential's cell as it was.", "In our tests the cohesive energies of 22 transition metals missed by 0.4 eV per atom on average, and a compound carries its elements' errors in proportion.", "The states at the Fermi level are averaged over about 0.1 eV.", "The formation energy is relative to antiferromagnetic bcc Cr, ferromagnetic fcc Co (lower in r²SCAN than its usual form) and fcc Rh.", "Our list of phases has no other structure of this formula, so none was compared.", "r²SCAN puts the magnetic metals Cr, Fe and Co too low in energy beside many of their compounds, so one that has been made can seem unstable, most of all where that element is among its competing phases. In our tests, the formation energies of CoSb, Co₂P, Zr₂Co, HfCo₂, FeGe, FeSi and Cr₃Si lay about 0.1 to 0.2 eV per atom above measured ones, but those of Pt's alloys with Cr or Fe (CrPt₃, FePt, FePt₃ and Fe₃Pt) lay about as far below.", "r²SCAN can give a metal moments that are too large, or that the real one lacks, and can choose the wrong order.", "r²SCAN's large moments on Cr made several metals' volumes over 5% too large in our tests."], "caution": "Some of these results are doubtful; see the notes after them.", "values": {"formation_energy_eV_per_atom": 0.047, "energy_above_hull_meV_per_atom": 122, "cohesive_energy_eV_per_atom": 4.24, "band_gap_eV": 0.0, "states_at_fermi_level_per_eV_per_atom": 0.88, "unenhanced_sommerfeld_coefficient_mJ_per_K2_per_mol_of_atoms": 2.07, "density_g_per_cm3": 8.53, "volume_Å3_per_atom": 12.93, "magnetic_order": "antiferromagnetic", "kind_of_order_is_decided_in_this_method": true, "net_moment_μB_per_formula_unit": 0.0, "dimensions_of_bonding": 3, "is_polar": false, "nearest_neighbours_Å": {"Cr–Cr": 2.57, "Cr–Co": 2.58, "Cr–Rh": 2.64}, "neighbours": {"Cr": "4 Cr (1 at 2.57, 2 at 2.72 and 1 at 2.80 Å), 4 Co at 2.58 Å and 4 Rh at 2.64 Å [cuboctahedron]", "Co": "8 Cr at 2.58 Å, 2 Rh at 2.69 Å and 2 Co at 2.72 Å [cuboctahedron]", "Rh": "8 Cr at 2.64 Å, 2 Co at 2.69 Å and 2 Rh at 2.72 Å [cuboctahedron]"}, "lowest_mixture_of_other_formulas": [{"formula": "CrRh", "space_group": "P4/mmm", "share_of_atoms": 0.5, "formation_energy_eV_per_atom": -0.15, "structure_is_by_analogy": true}, {"formula": "Co", "share_of_atoms": 0.25}, {"formula": "Cr", "share_of_atoms": 0.25}], "energy_above_that_mixture_meV_per_atom": 122}, "structure": {"cell": {"a": 2.718, "b": 3.544, "c": 5.371}, "sites": [["Cr", "2q", 0, 0, 0.2393], ["Co", "1f", 0.5, 0.5, 0], ["Rh", "1h", 0.5, 0.5, 0.5]], "relaxed_in": "r²SCAN", "before_relaxation": {"source": "a calculated one from the Alexandria database", "space_group": "Pmmm", "cell": {"a": 2.589, "b": 3.587, "c": 5.153}, "sites": [["Cr", "2q", 0, 0, 0.2283], ["Co", "1f", 0.5, 0.5, 0], ["Rh", "1h", 0.5, 0.5, 0.5]]}}, "notes_on_the_results": {"notes": ["In its magnetic order, a distortion strains the crystal by up to 1.3% and shifts atoms by up to 0.03 Å, which is averaged out in the structure that is given."]}, "run_times": {"relaxation_and_ground_state": ["The learned potential PET-OMat, first guess at the structure, which DFT may not use (4 atoms): 10 s on 4 vCPUs (AMD EPYC).", "r²SCAN single point, 51 runs: from 5 s (4 atoms, 720 k-points, light settings) to 35 s (8 atoms, 360 k-points, spin-polarised, light settings) on 4 vCPUs (AMD EPYC), summing to 15 min.", "r²SCAN single point, 2 runs (8 atoms, spin-polarised): 12 s (864 k-points) and 20 s (840 k-points) on 16 vCPUs (AMD EPYC).", "r²SCAN relaxation (4 atoms, 800 k-points, 6 steps): 12 s on 4 vCPUs (AMD EPYC).", "r²SCAN relaxation, 13 runs: from 12 s (4 atoms, 726 k-points, spin-polarised, 6 steps) to 53 s (8 atoms, 350 k-points, spin-polarised, 14 steps) on 16 vCPUs (AMD EPYC), summing to 5.7 min.", "r²SCAN single point with band energies (8 atoms, 840 k-points, bands at 542 k-points, spin-polarised): 30 s on 16 vCPUs (AMD EPYC).", "Together these used 2.8 vCPU-hours."]}}